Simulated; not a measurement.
{"formula": "VFe4Rh", "space_group": "Cmmm", "property": "optical response and colour of a metal", "method": {"name": "r²SCAN", "program": "dft", "known_error": "In our tests on 21 metals, its reflectance near 633 nm missed the measured one by 4 percentage points in the median, but by 19 to 28 in copper, TiN and AuAl₂, and in an earlier test by 38 in VN."}, "notes": ["The spectrum is that of independent particles, without local fields or spin–orbit coupling. The free electrons' damping isn't calculated, but taken as 0.1 eV. The transitions between bands are smeared by 0.1 eV, and their lifetimes, which would smooth peaks and dips, are left out.", "A reflectance is a flat surface's at normal incidence, and the colour is that of its mirror reflection in daylight. They and ε are means over polarisations. The film is free-standing and has that mean ε, and the sunlight is AM1.5G. The sphere is far smaller than the wavelength, and a value for a range is a mean over photon energy.", "These are the figures of the magnetic order that is given, and can change much with that order. The plasma energy and colour can be far off if the moments are false.", "The lowest plasmon is taken as the first energy at which ε₁ rises through zero with an ε₂ under 2, or under 5 if that zero is sharp.", "The remaining notes are on the crystal's structure and ground state.", "r²SCAN can give a metal moments that are too large, or that the real one lacks, and can choose the wrong order."], "caution": "The crystal's structure or ground state is in some doubt; see the notes after the results.", "values": {"unscreened_plasma_energy_of_free_electrons_eV": 5.17, "least_unscreened_plasma_energy_over_polarisations_eV": 4.45, "polarisation_of_plasmon_and_onset": "along c", "lowest_plasmon_eV": null, "interband_onset_eV": null, "reflectance_percent": {"450 nm": 60, "550 nm": 54, "633 nm": 54, "650 nm": 54}, "permittivity_at_633_nm": {"ε1": 6.7, "ε2": 26}, "interband_ε2": {"0.5 eV": 39, "0.75 eV": 24, "1 eV": 23, "1.25 eV": 24, "1.5 eV": 23, "2 eV": 25, "3 eV": 25, "5 eV": 6.7}, "colour_CIELAB": {"L*": 79, "a*": 2, "b*": -4, "C*": 5}, "sunlight_absorbed_by_an_opaque_piece_percent": 41, "daylight_through_a_10_nm_film_percent": 17, "width_of_hyperbolic_range_eV": 0.0, "absorption_of_a_small_sphere_in_water_um2_per_um3": {"400 to 700 nm": 9.2, "700 to 1350 nm": 5.3}, "mean_interband_ε2_from_800_to_2500_nm": 25}, "structure": {"cell": {"a": 4.089, "b": 9.058, "c": 4.083}, "sites": [["V", "2a", 0, 0, 0], ["Fe", "4i", 0, 0.3288, 0], ["Fe", "4j", 0, 0.1719, 0.5], ["Rh", "2c", 0.5, 0, 0.5]], "relaxed_in": "r²SCAN", "starting_structure": "a calculated one from the Alexandria database"}, "ground_state": {"method": "r²SCAN", "program": "dft", "energy_above_hull_meV_per_atom": 0, "magnetic_order": "ferrimagnetic"}, "notes_on_the_results": {"notes": ["The free electrons' plasma energy is 5.17 eV (5.5 along a, 4.4 along b and 5.5 along c). The plasmon is given for light polarised along c, where the crystal conducts best. That polarisation's ε₁ first rises through zero at 1.13 eV, but with an ε₂ of 21 that is too damped to count as a plasmon. That polarisation has no plasmon up to 24 eV.", "Up to 8 eV, the mean ε₂ of the transitions between bands has local peaks of 29 at 2.7 eV and 4.3 at 7.6 eV. For light polarised along c, the ε₂ of the transitions between bands is already over 1 at 0.3 eV, the lowest energy that is looked at, so no onset is given.", "At 633 nm, depending on the polarisation, it reflects 52% along a, 57% along b and 54% along c, a contrast of 5 points.", "The absorption of a small sphere of it in water has no strong, clear peak between 0.5 and 5 eV, but rises to 72 μm² per μm³ by 5 eV. The sphere's plasmon needs ε₁ near −3.5 and a small ε₂.", "From 0.74 eV to 1.02 eV, ε₁ is negative for one polarisation and positive for another, and that is the widest of several such stretches. But to count as hyperbolic it has to be larger in size than ε₂ in both, and no such range is 0.05 eV wide. Within that stretch it comes nearest at 0.84 eV, where ε is −27 + 24i along a, 5.4 + 40i along b and −31 + 20i along c.", "The remaining notes are on the crystal's structure and ground state.", "The ground state leaves out spin–orbit coupling, which is strong on Rh, and can change or remove the moments, and with them the order and any gap."]}, "run_times": {"this_property": ["r²SCAN single point with independent-particle optics (6 atoms, 1,152 k-points, 576-point k-mesh for the optics, 110 bands, k·p interpolation between the k-points, spin-polarised): 3.4 min on 4 vCPUs (AMD EPYC)."]}}